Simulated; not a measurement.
{"material": "amorphous Sr₀.₇Hf₀.₃O₁.₃ on Si", "family": "amorphous insulators on silicon, germanium and other cubic channels", "design": {"channel": "Si", "host": "Sr", "guest": "Hf", "share": 0.3, "nitrogen": 0}, "what": "one cell of amorphous Sr₀.₇Hf₀.₃O₁.₃", "formula": "Hf13Sr30O56", "method": "Quenched from the melt with the learned potential PET-MAD, which also gave the vibrations, and relaxed with its cell in r²SCAN (our DFT code). The gap with vibrations is from one snapshot, so its difference from the gap at rest is noisy. A gap is at Γ. It passes over one filled level for every 20 anions, and up to as many empty ones that are spread over fewer than ten atoms. Our DFT code is version 0.2.0, and VASP is version 6.6.1, in our patched build r10. PET-MAD gives forces in two ways, as the gradient of its energy and by a quicker direct prediction, which needn't agree with it. This cell was quenched with the gradient, and the glasses in the method's own check against measurements with the direct forces. The optical permittivity is from r²SCAN in VASP.", "check_against_measurements": {"summary": "This method failed its check, against internal photoemission from one group on 12 channels and photoemission from seven groups on silicon. Between channels, a change in the insulator's conduction edge over the channel's valence edge was 0.68 eV off (root mean square), where 0.5 was allowed and predicting no change gives 0.70. A change of insulator was 0.69 eV off for electrons, against 0.64, and 0.87 for holes, against 0.92. Without silica, both were about twice as far off as predicting no change. Against internal photoemission, the conduction edges of insulators other than silica lay 0.5 eV too low on silicon, on average, and 0.5 eV too high on germanium. Barriers for holes were 0.7 eV too high on average, and Al₂O₃'s and HfO₂'s on silicon 0.9 to 2.3 eV too high. Nine of the alloy channels weren't compared, SiGe among them. The channel's gap, which the barrier for electrons subtracts, is unchecked, as are the density, the permittivity and the bonds.", "properties": {}}, "caveats": ["By our own rule, a cell is partly crystallised if its cations' strongest Bragg peak is over half a perfect crystal's. Glassy ones have 0.15 to 0.4 of it, and some lie between.", "The hybrid's gaps of these glasses can miss those of real films by about 2 eV either way. Silica's is 9.9 eV against a measured 8.9 (Afanas'ev and Stesmans, 2000)."], "quench_ps": 13.8, "partly_crystallised": false, "density_g_cm3": 5.692, "optical_permittivity_zz": 3.355, "gap_ev": {"r2scan": 3.493, "hse06": 4.457, "dielectric_dependent_pbe0": 5.608, "dielectric_dependent_pbe0_with_vibrations": 5.354}, "cations": {"Hf": {"anions_around": 5.308, "median_bond_angstrom": 2.059}, "Sr": {"anions_around": 5.933, "median_bond_angstrom": 2.543}}, "largest_force_left_ev_angstrom": 0.023, "structure_from_learned_potential": {"lattice_angstrom": [[11.969, 0.0, 0.0], [0.0, 11.969, 0.0], [0.0, 0.0, 11.969]], "sites_fractional": [["Hf", 0.1763, 0.0475, 0.6288], ["O", 0.4866, 0.4958, 0.45], ["O", 0.569, 0.9463, 0.8109], ["Sr", 0.1937, 0.4145, 0.1379], ["Hf", 0.3666, 0.0583, 0.4672], ["Sr", 0.7678, 0.305, 0.8589], ["Sr", 0.525, 0.8033, 0.945], ["Sr", 0.3358, 0.3439, 0.5456], ["O", 0.0889, 0.9108, 0.6793], ["O", 0.9567, 0.8615, 0.0181], ["O", 0.2262, 0.9499, 0.4829], ["Sr", 0.7713, 0.9658, 0.9884], ["O", 0.8279, 0.9262, 0.4528], ["Sr", 0.5133, 0.9603, 0.2124], ["O", 0.2174, 0.3907, 0.6942], ["Sr", 0.4832, 0.4583, 0.0484], ["Sr", 0.0634, 0.2196, 0.4064], ["O", 0.7381, 0.5842, 0.2487], ["Hf", 0.3588, 0.5523, 0.3373], ["Sr", 0.9197, 0.409, 0.2536], ["O", 0.9244, 0.4086, 0.7691], ["O", 0.6177, 0.5993, 0.0147], ["Sr", 0.439, 0.2719, 0.2932], ["O", 0.3215, 0.5063, 0.9273], ["Sr", 0.3402, 0.7973, 0.5526], ["Hf", 0.6737, 0.8671, 0.7106], ["Sr", 0.022, 0.5041, 0.9078], ["O", 0.9487, 0.7986, 0.2607], ["Sr", 0.852, 0.0663, 0.6403], ["Hf", 0.0109, 0.9287, 0.1619], ["Hf", 0.7097, 0.6005, 0.8766], ["O", 0.9986, 0.4122, 0.4555], ["Sr", 0.7192, 0.2176, 0.1552], ["O", 0.6657, 0.0417, 0.3419], ["Hf", 0.8451, 0.0411, 0.3255], ["Hf", 0.6158, 0.6995, 0.1775], ["O", 0.6107, 0.0724, 0.0708], ["Sr", 0.6685, 0.2086, 0.466], ["O", 0.5971, 0.2964, 0.0084], ["O", 0.3821, 0.635, 0.677], ["Hf", 0.4842, 0.1662, 0.01], ["O", 0.6362, 0.3373, 0.3055], ["O", 0.1651, 0.8712, 0.1854], ["O", 0.295, 0.4017, 0.3407], ["O", 0.9894, 0.695, 0.529], ["Sr", 0.972, 0.7471, 0.7255], ["Sr", 0.5752, 0.5878, 0.6243], ["O", 0.4381, 0.1757, 0.8536], ["O", 0.643, 0.7924, 0.3182], ["O", 0.1869, 0.1064, 0.7876], ["Sr", 0.839, 0.4064, 0.5935], ["Sr", 0.5409, 0.1243, 0.6936], ["Sr", 0.2853, 0.309, 0.8629], ["O", 0.3777, 0.0876, 0.3026], ["O", 0.9213, 0.1525, 0.8909], ["Sr", 0.115, 0.5373, 0.5685], ["Hf", 0.2904, 0.6226, 0.8111], ["O", 0.1298, 0.6284, 0.7764], ["O", 0.6762, 0.4805, 0.7749], ["O", 0.474, 0.9195, 0.4466], ["O", 0.0137, 0.0253, 0.3167], ["O", 0.8487, 0.197, 0.3723], ["O", 0.7197, 0.5263, 0.4837], ["O", 0.7348, 0.2307, 0.6581], ["O", 0.3583, 0.012, 0.6435], ["O", 0.6991, 0.7979, 0.0728], ["Sr", 0.2388, 0.0829, 0.1617], ["O", 0.3739, 0.2688, 0.0956], ["Hf", 0.6412, 0.9055, 0.4487], ["Hf", 0.0, 0.2199, 0.0398], ["O", 0.8675, 0.634, 0.896], ["Sr", 0.0544, 0.2666, 0.7446], ["O", 0.0677, 0.2673, 0.1934], ["Sr", 0.0346, 0.9873, 0.8739], ["O", 0.472, 0.1921, 0.5037], ["O", 0.2618, 0.6435, 0.4351], ["O", 0.8658, 0.3154, 0.0667], ["Sr", 0.2842, 0.7545, 0.0846], ["O", 0.0707, 0.0628, 0.0592], ["O", 0.3274, 0.7673, 0.8862], ["Sr", 0.0382, 0.8827, 0.4606], ["O", 0.6582, 0.7745, 0.5643], ["O", 0.5106, 0.5594, 0.2392], ["O", 0.1063, 0.3189, 0.9592], ["O", 0.2769, 0.592, 0.1984], ["Sr", 0.8817, 0.6894, 0.097], ["O", 0.8239, 0.9019, 0.7654], ["O", 0.6358, 0.7192, 0.7913], ["Hf", 0.629, 0.4939, 0.3502], ["O", 0.3862, 0.0209, 0.0398], ["O", 0.8508, 0.0371, 0.1595], ["Sr", 0.1068, 0.6724, 0.2885], ["O", 0.4725, 0.7744, 0.1383], ["O", 0.6598, 0.9961, 0.5961], ["Sr", 0.3443, 0.985, 0.8429], ["O", 0.2414, 0.1708, 0.5102], ["O", 0.0319, 0.1282, 0.5915], ["Sr", 0.82, 0.7027, 0.4159], ["O", 0.0266, 0.5464, 0.1496]]}, "structure_after_r2scan": {"lattice_angstrom": [[12.209, -0.242, 0.212], [-0.242, 11.896, 0.348], [0.212, 0.348, 11.758]], "sites_fractional": [["Hf", 0.1791, 0.0486, 0.6197], ["O", 0.4822, 0.492, 0.4629], ["O", 0.5658, 0.9417, 0.8033], ["Sr", 0.1834, 0.4086, 0.1254], ["Hf", 0.3786, 0.0582, 0.464], ["Sr", 0.7843, 0.3062, 0.8385], ["Sr", 0.5215, 0.7955, 0.9434], ["Sr", 0.347, 0.333, 0.5524], ["O", 0.069, 0.9191, 0.6645], ["O", 0.955, 0.8642, 0.0213], ["O", 0.2382, 0.9437, 0.4835], ["Sr", 0.7759, 0.9766, 0.9824], ["O", 0.8327, 0.9272, 0.4415], ["Sr", 0.5171, 0.962, 0.2083], ["O", 0.2163, 0.3838, 0.689], ["Sr", 0.4549, 0.4703, 0.0603], ["Sr", 0.0838, 0.2445, 0.4025], ["O", 0.7328, 0.594, 0.2525], ["Hf", 0.3548, 0.5435, 0.3437], ["Sr", 0.904, 0.3974, 0.2388], ["O", 0.9408, 0.4183, 0.7364], ["O", 0.601, 0.6027, 0.0233], ["Sr", 0.4517, 0.2815, 0.284], ["O", 0.3004, 0.5065, 0.9349], ["Sr", 0.3503, 0.7885, 0.5428], ["Hf", 0.6736, 0.8689, 0.7058], ["Sr", 0.0087, 0.4957, 0.9143], ["O", 0.9581, 0.7833, 0.2635], ["Sr", 0.8676, 0.0652, 0.6223], ["Hf", 0.0189, 0.9239, 0.1621], ["Hf", 0.7012, 0.5962, 0.8889], ["O", 0.0105, 0.4405, 0.4165], ["Sr", 0.7085, 0.2158, 0.1546], ["O", 0.6839, 0.0517, 0.3255], ["Hf", 0.8623, 0.0553, 0.3211], ["Hf", 0.6133, 0.7022, 0.1801], ["O", 0.6113, 0.0847, 0.0451], ["Sr", 0.6771, 0.201, 0.4675], ["O", 0.5496, 0.3004, 0.0933], ["O", 0.3855, 0.6454, 0.6941], ["Hf", 0.4699, 0.1704, 0.0182], ["O", 0.6576, 0.3449, 0.3196], ["O", 0.1674, 0.8803, 0.1909], ["O", 0.296, 0.3887, 0.3515], ["O", 0.9844, 0.6862, 0.5315], ["Sr", 0.962, 0.7437, 0.7244], ["Sr", 0.5733, 0.5829, 0.6366], ["O", 0.4464, 0.194, 0.8553], ["O", 0.6439, 0.7995, 0.3139], ["O", 0.1903, 0.0997, 0.7808], ["Sr", 0.8563, 0.4056, 0.5608], ["Sr", 0.5474, 0.1229, 0.6968], ["Sr", 0.2782, 0.3058, 0.8698], ["O", 0.3957, 0.0937, 0.2935], ["O", 0.9174, 0.1428, 0.8897], ["Sr", 0.1138, 0.5336, 0.5938], ["Hf", 0.2818, 0.6343, 0.8238], ["O", 0.1274, 0.6352, 0.7802], ["O", 0.6628, 0.4703, 0.8021], ["O", 0.4849, 0.9243, 0.4406], ["O", 0.0226, 0.0237, 0.3081], ["O", 0.8691, 0.1981, 0.394], ["O", 0.7155, 0.5279, 0.4938], ["O", 0.749, 0.2307, 0.6542], ["O", 0.3601, 0.0163, 0.6439], ["O", 0.6988, 0.7985, 0.0642], ["Sr", 0.2346, 0.087, 0.1752], ["O", 0.3351, 0.2636, 0.0793], ["Hf", 0.6493, 0.9106, 0.4401], ["Hf", 0.9859, 0.2042, 0.0443], ["O", 0.8586, 0.623, 0.901], ["Sr", 0.057, 0.2623, 0.7495], ["O", 0.0481, 0.2636, 0.1923], ["Sr", 0.0337, 0.9851, 0.8687], ["O", 0.4821, 0.1912, 0.5], ["O", 0.2601, 0.6325, 0.4417], ["O", 0.8591, 0.3146, 0.0486], ["Sr", 0.2832, 0.7603, 0.1067], ["O", 0.0809, 0.0618, 0.0518], ["O", 0.3202, 0.7735, 0.9015], ["Sr", 0.0565, 0.8698, 0.4467], ["O", 0.658, 0.7774, 0.5621], ["O", 0.5074, 0.5539, 0.2477], ["O", 0.0923, 0.3119, 0.9538], ["O", 0.275, 0.5775, 0.202], ["Sr", 0.8807, 0.6884, 0.0988], ["O", 0.8191, 0.9026, 0.7615], ["O", 0.6381, 0.7143, 0.7923], ["Hf", 0.6274, 0.4957, 0.3612], ["O", 0.3835, 0.022, 0.049], ["O", 0.8672, 0.0674, 0.1479], ["Sr", 0.0848, 0.6177, 0.3111], ["O", 0.4722, 0.7752, 0.1464], ["O", 0.6671, 0.0026, 0.5857], ["Sr", 0.3415, 0.9878, 0.8478], ["O", 0.2517, 0.1658, 0.4921], ["O", 0.0473, 0.1458, 0.5894], ["Sr", 0.8187, 0.7086, 0.4178], ["O", 0.0188, 0.5386, 0.1339]]}, "run_times": ["r²SCAN and HSE06 on the channel's crystal in our DFT code (8 atoms): 26 s on 16 vCPUs (Intel Xeon).", "melt and quench of the insulator on the channel with PET-MAD, 10 runs (212 atoms): 420 to 1,665 s each on 16 vCPUs (AMD EPYC, Intel Xeon).", "r²SCAN relaxation of the stack in our DFT code, 10 runs (212 atoms): 144 to 443 s each on 16 vCPUs (AMD EPYC, Intel Xeon).", "melt, quench and vibrations of the glass with PET-MAD, on its energy's gradient, 6 runs (99 atoms): 1,680 to 2,573 s each on 4 vCPUs (Intel Xeon).", "r²SCAN relaxation of the glass in our DFT code, 6 runs (99 atoms): 107 to 550 s each on 16 vCPUs (AMD EPYC).", "levels of the glass in our DFT code, once with HSE06 and twice with dielectric-dependent PBE0, 6 runs (99 atoms): 433 to 685 s each on 16 vCPUs (AMD EPYC, Intel Xeon)."]}